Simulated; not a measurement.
{"film": "amorphous Ta₃N₅", "guest": "Ir", "charge": "+2", "method": "Plane-wave PAW DFT in our DFT code, at Γ, in fixed periodic cells with one added atom of the guest. Many starts were proposed by a learned potential, and r²SCAN found every structure here, with a cutoff of 330 eV, coarse grids and a held total spin. Energies are single points at those structures, with a free spin and the program's search for lower electronic states, in r²SCAN, r²SCAN+rVV10 and PBEsol at 570 eV, and in HSE06 and DD-PBE0 at 510 eV. (The cutoffs are smooth, and the program's warnings quote their upper ends, 10% higher.) Another method may prefer another site, spin or path than r²SCAN's. DD-PBE0 is PBE0 with 1/ε∞ of exact exchange, here 0.11. A full shell with a wide gap was tested for a magnetic state only in r²SCAN. There is no spin–orbit coupling, and no thermal or zero-point term. A cell's highest filled and lowest empty Kohn–Sham levels are given where they lie at the guest, shifted for its images, which can put them outside the gap.", "cells": "The film is modelled by 5 periodic cells, with no surface, which were chosen from 8 for a low energy and a wide gap. They were quenched from the melt, with springs to keep hot anions from pairing: 3 by the learned potential NEP89, under 1 GPa, at a median of about 40 K/ps and 2 by the learned potential PET-MAD-S 1.6 at a median of about 300 K/ps. The learned potential PET-MAD-S 1.6 then annealed each briefly and kept whichever of 230 or more local disturbances lowered it, and r²SCAN+rVV10 relaxed it to zero stress. This record uses 2 of them.", "check_against_measurements": "This film and charge haven't been checked. In the method's main check, which it missed, singly charged ions' barriers in SiO₂ and As₂Se₃ were about a quarter too low. Six looser comparisons were from 56% too low to 31% too high, and four disputed or doubtful measurements were missed by factors of 2 to 9.", "known_errors": "Cells' barriers scatter by a median 21% of their mean. A missed chain leaves a barrier too high, and a missed site too low. Searched twice as hard from another seed, 11 barriers under 2.8 eV moved by a mean of 7% (37% at worst). Higher ones are usually too high: 11 moved by a mean of 12% (39% at worst), mostly downwards. The RPA, at r²SCAN's structures, differed from 113 full shells' barriers by a mean of 4%, and VASP's r²SCAN from 14 barriers by 1%. In cells four times as large, 9 barriers at charge +1 moved by a mean of 1.4%, and 3 other saddles weren't found again. Real films have rarer and deeper traps, and other defects, than a few small cells do.", "film_alone": {"atoms_in_a_cell": {"N": 70, "Ta": 42}, "density_g_per_cm3": 10.28, "r²SCAN_permittivity_at_Γ_as_a_median_of_three_cells": {"static": 42.15, "optical": 8.98}, "gap_at_Γ_eV": {"r²SCAN": 1.71, "r²SCAN+rVV10": 1.7, "PBEsol": 1.41, "HSE06": 2.33, "DD-PBE0": 2.14}}, "definitions": "A cell's barrier is the highest top on the lowest chain of hops found that takes the guest from its lowest site to a site at least 10 Å away, and counts from the lowest site. The search, in r²SCAN, pulled the guest from the low sites in many directions, ran elastic bands between some of them, converged the saddles that mattered, and relaxed to both sides of each. The other methods were run only at the first site and r²SCAN's one or two highest tops, so they can miss their own highest. It's that atom's own barrier, with no field and no other defect. The charge is the whole cell's, and the barrier has no correction for its images. The film's strain energy is that of its atoms as they stand, with the guest taken away, over the untouched film. Its lasting change compares the last site with the first, each emptied and relaxed. Two of the film's atoms count as bonded up to 0.33 Å over their covalent radii's sum, unless both are Si, Ge, B or P and they share two or more N, O or C neighbours. A bond is listed as broken or made only if their distance also changes by over 0.5 Å, and a metal's contacts with metals, Si or Ge aren't listed.", "this_charge's_mean_energy_over_the_stablest_at_mid-gap_eV": {"r²SCAN": 0.24, "HSE06": 0.42}, "mean_barrier_eV": {"r²SCAN": 2.53, "r²SCAN+rVV10": 2.54, "PBEsol": 2.6, "HSE06": 2.6, "DD-PBE0": 2.54}, "methods_spread_percent_of_r²SCAN's": 3, "methods_agree_on_the_cells'_order": true, "rates": {"about": "log₁₀ of the rate a second of such a move, from each method's mean barrier, with an assumed prefactor of 10¹³ a second, no field, and the film and the charge unchanged. An error of 0.2 eV is 1.5 powers of ten at 400 °C.", "100 °C": {"r²SCAN": -21.2, "r²SCAN+rVV10": -21.3, "PBEsol": -22.1, "HSE06": -22.1, "DD-PBE0": -21.3, "r²SCAN's_slowest_and_fastest_cells": [-23.0, -19.4]}, "400 °C": {"r²SCAN": -5.9, "r²SCAN+rVV10": -6.0, "PBEsol": -6.5, "HSE06": -6.5, "DD-PBE0": -6.0, "r²SCAN's_slowest_and_fastest_cells": [-7.0, -5.0]}}, "by_cell": {"cell 1": {"search": "11 paths that a learned potential proposed, 493 pulls and 30 bands met 149 sites and 48 converged saddles, in 17,814 force calls, of which the last 4,004 gained little or nothing.", "barrier_eV": {"r²SCAN": 2.4, "r²SCAN+rVV10": 2.44, "PBEsol": 2.33, "HSE06": 2.34, "DD-PBE0": 2.39, "r²SCAN in VASP 6.6.1": 2.42}, "r²SCAN": {"lowest_site": {"film's_bonds_changed": {"made": {"Ta–N": 1}}, "neighbours_Å": "N 2.05, N 2.05, N 2.09, N 2.16, N 2.18, Ta 2.59", "guest's_Bader_charge_e": 0.76, "cell's_moment_μB": 1.0, "guest's_Hirshfeld_moment_μB": 0.46, "film's_strain_energy_eV": 2.3, "atoms_within_3.6_Å_of_the_guest_xyz": "N 0.45 1.84 0.80; N 1.93 0.41 -0.56; N -1.76 -0.23 1.09; N -0.67 -1.36 -1.53; N -1.22 1.49 -1.03; Ta 0.64 2.12 -1.35; Ta 1.92 0.94 1.86; Ta -2.50 1.58 0.52; Ta 0.39 -3.06 -1.09; N 0.90 0.92 -3.01; N 2.62 -1.10 1.72; Ta -1.27 -0.35 3.09; N -0.02 1.21 3.21; N 0.39 -3.38 0.78"}, "highest_top": {"distance_from_the_lowest_site_Å": 4.8, "film's_bonds_changed_since_then": {"broken": {"Ta–N": 3}, "made": {"Ta–N": 3}}, "neighbours_Å": "N 2.05, N 2.06, N 2.11, N 2.23, N 2.71", "guest's_Bader_charge_e": 0.53, "cell's_moment_μB": 1.0, "guest's_Hirshfeld_moment_μB": 0.46, "highest_filled_level": {"over_the_film's_valence_edge_eV": 0.71, "share_on_the_guest": 0.33}, "film's_strain_energy_eV": 3.06, "atoms_within_3.6_Å_of_the_guest_xyz": "N 0.57 0.90 1.75; N -0.06 -1.46 -1.45; N -0.69 1.88 -0.66; N 1.70 1.00 -1.04; N -0.23 -2.16 1.62; Ta 1.11 -0.39 -2.49; Ta -0.99 -2.59 -0.13; Ta 2.38 1.13 0.91; Ta -0.93 2.30 1.31; Ta -0.08 -0.61 2.92; N -0.30 0.94 -2.96; N -2.47 1.22 1.81; N -2.81 -1.80 -0.60; Ta 0.84 2.78 -1.94; Ta -2.06 1.78 -2.22; N 3.37 -0.56 0.85"}, "hops": [{"top_eV": 1.83, "neighbours_at_the_top_Å": "N 1.89, N 2.06, N 2.14, N 2.48", "next_site_eV": 1.21, "neighbours_there_Å": "N 2.02, N 2.08, N 2.08, N 2.12, Ta 2.61, Ta 2.62", "guest_moves_Å": 3.6, "film's_largest_move_Å": 1.0, "lesser_sites_passed": 6}, {"top_eV": 2.26, "neighbours_at_the_top_Å": "N 2.04, N 2.10, N 2.17, N 2.22, N 2.33, Ta 2.69, N 2.70", "next_site_eV": 1.5, "neighbours_there_Å": "N 2.04, N 2.08, N 2.14, N 2.16, N 2.17", "guest_moves_Å": 1.4, "film's_largest_move_Å": 0.8, "lesser_sites_passed": 2}, {"top_eV": 2.4, "neighbours_at_the_top_Å": "N 2.05, N 2.06, N 2.11, N 2.23, N 2.71", "next_site_eV": 1.08, "neighbours_there_Å": "N 1.97, N 1.99, N 2.13, N 2.20", "guest_moves_Å": 1.4, "film's_largest_move_Å": 0.7, "lesser_sites_passed": 2}, {"top_eV": 1.9, "neighbours_at_the_top_Å": "N 1.99, N 2.02, N 2.12, N 2.31, N 2.67", "next_site_eV": 0.34, "neighbours_there_Å": "N 1.96, N 2.08, N 2.18, N 2.19", "guest_moves_Å": 3.2, "film's_largest_move_Å": 0.6, "lesser_sites_passed": 2}, {"top_eV": 1.34, "neighbours_at_the_top_Å": "N 2.09, N 2.16, N 2.24, N 2.31, N 2.31", "next_site_eV": 0.52, "neighbours_there_Å": "N 1.94, N 2.10, N 2.16, N 2.20, N 2.24", "guest_moves_Å": 1.4, "film's_largest_move_Å": 0.8, "lesser_sites_passed": 1}, {"top_eV": 2.3, "neighbours_at_the_top_Å": "N 1.96, N 2.07, N 2.14, N 2.45", "next_site_eV": 1.1, "neighbours_there_Å": "N 1.99, N 2.00, N 2.03, N 2.17", "guest_moves_Å": 1.4, "film's_largest_move_Å": 1.2, "lesser_sites_passed": 2}], "film's_bonds_changed_at_the_end": {"broken": {"Ta–N": 4}, "made": {"Ta–N": 3}}, "lasting_change_in_the_film_eV": 0.85}}, "cell 2": {"search": "7 paths that a learned potential proposed, 242 pulls and 17 bands met 170 sites and 30 converged saddles, in 12,904 force calls, of which the last 3,821 gained little or nothing.", "barrier_eV": {"r²SCAN": 2.67, "r²SCAN+rVV10": 2.64, "PBEsol": 2.86, "HSE06": 2.87, "DD-PBE0": 2.69}, "r²SCAN": {"lowest_site": {"film's_bonds_changed": {"broken": {"Ta–N": 10}, "made": {"Ta–N": 9}}, "neighbours_Å": "N 1.98, N 2.02, N 2.05, N 2.10, N 2.16", "guest's_Bader_charge_e": 0.99, "cell's_moment_μB": 1.0, "guest's_Hirshfeld_moment_μB": 0.02, "film's_strain_energy_eV": 2.99, "atoms_within_3.6_Å_of_the_guest_xyz": "N 0.08 -1.84 0.72; N 1.19 1.42 0.80; N 1.10 -0.87 -1.49; N -0.44 1.84 -0.92; N -1.30 0.84 1.50; Ta -2.33 1.53 -0.14; Ta 0.37 0.95 2.60; Ta 2.02 -2.07 0.06; N -3.12 -0.49 0.08; N 2.81 -0.79 1.24; Ta 1.38 2.79 -0.75; N 0.57 -0.85 3.31; Ta 0.29 -2.42 -2.51; N -2.60 0.89 -2.22"}, "highest_top": {"distance_from_the_lowest_site_Å": 3.3, "film's_bonds_changed_since_then": {"broken": {"Ta–N": 11}, "made": {"Ta–N": 11}}, "neighbours_Å": "N 1.94, N 2.06, N 2.18, N 2.35", "guest's_Bader_charge_e": 0.75, "cell's_moment_μB": 1.0, "guest's_Hirshfeld_moment_μB": 0.59, "highest_filled_level": {"over_the_film's_valence_edge_eV": 0.46, "share_on_the_guest": 0.38}, "film's_strain_energy_eV": 2.25, "atoms_within_3.6_Å_of_the_guest_xyz": "N 0.37 -1.64 0.97; N 1.28 1.60 0.23; N -0.14 -1.52 -1.56; N -0.43 0.96 2.10; Ta 1.59 0.75 2.19; Ta 2.17 -2.00 0.39; N -0.85 1.03 -2.78; N -1.76 2.59 -0.08; Ta 2.91 0.93 -0.77; Ta -0.74 -3.06 -0.33; N 3.10 -0.24 1.07; N 2.80 -1.03 -1.47; Ta -1.04 -0.80 -3.20; N -2.64 -2.38 -0.30; Ta -1.45 2.62 1.96"}, "hops": [{"top_eV": 2.23, "neighbours_at_the_top_Å": "N 2.00, N 2.03, N 2.14, N 2.31, N 2.47, Ta 2.56, Ta 2.64", "next_site_eV": 1.12, "neighbours_there_Å": "N 2.02, N 2.10, N 2.15, N 2.28, N 2.38, N 2.40, Ta 2.65", "guest_moves_Å": 1.5, "film's_largest_move_Å": 1.5, "lesser_sites_passed": 2}, {"top_eV": 2.61, "neighbours_at_the_top_Å": "N 2.07, N 2.11, N 2.15, N 2.45, N 2.65", "next_site_eV": 1.44, "neighbours_there_Å": "N 2.03, N 2.03, N 2.14, N 2.17", "guest_moves_Å": 2.5, "film's_largest_move_Å": 0.8, "lesser_sites_passed": 2}, {"top_eV": 2.67, "neighbours_at_the_top_Å": "N 1.94, N 2.06, N 2.18, N 2.35", "next_site_eV": 1.58, "neighbours_there_Å": "N 2.06, N 2.12, N 2.13, N 2.19, N 2.66", "guest_moves_Å": 1.4, "film's_largest_move_Å": 0.8, "lesser_sites_passed": 1}, {"top_eV": 2.53, "neighbours_at_the_top_Å": "N 1.99, N 2.00, N 2.52", "next_site_eV": 0.74, "neighbours_there_Å": "N 2.05, N 2.10, N 2.12, N 2.12, N 2.18", "guest_moves_Å": 2.1, "film's_largest_move_Å": 0.5}, {"top_eV": 2.54, "neighbours_at_the_top_Å": "N 1.98, N 2.03, N 2.04, N 2.15, Ta 2.65", "next_site_eV": 0.9, "neighbours_there_Å": "N 2.01, N 2.06, N 2.06, N 2.19, N 2.20, Ta 2.65", "guest_moves_Å": 3.7, "film's_largest_move_Å": 0.4, "lesser_sites_passed": 5}, {"top_eV": 2.66, "neighbours_at_the_top_Å": "N 2.07, N 2.12, N 2.12, N 2.17, N 2.43, Ta 2.57, N 2.61", "next_site_eV": 0.94, "neighbours_there_Å": "N 2.01, N 2.06, N 2.11, N 2.21, Ta 2.79", "guest_moves_Å": 2.9, "film's_largest_move_Å": 0.9, "lesser_sites_passed": 2}], "film's_bonds_changed_at_the_end": {"broken": {"Ta–N": 10}, "made": {"Ta–N": 11}}, "lasting_change_in_the_film_eV": -0.14}}}, "doubts": ["Some of these results are doubtful; see the notes after them."], "notes_on_the_results": {"doubts": ["In cell 1 the guest leaves the film damaged, so a lower way probably exists, which may be a collective one.", "At the lowest site in cell 2, in r²SCAN, r²SCAN+rVV10, PBEsol, HSE06 and DD-PBE0, an electron lies in the film, away from the guest."]}, "run_times": ["further relaxations at one charge, in r²SCAN at the searches' cutoff, in our DFT code, 2 runs (113 atoms): 171 to 209 s each on one H100.", "a stretch of the search for hops, in r²SCAN at the searches' cutoff, in our DFT code, 5 runs (113 atoms): 845 to 1,633 s each on one H100.", "searches for saddles and their ends with a learned potential, and not DFT, 4 runs (113 atoms): 752 to 895 s each on one shared H100.", "saddles from proposed paths, in r²SCAN at the searches' cutoff, in our DFT code, 2 runs (113 atoms): 435 to 582 s each on one H100.", "bands that could complete a lower chain, in r²SCAN at the searches' cutoff, in our DFT code, 2 runs (113 atoms): 48 to 79 s each on one H100.", "single points in r²SCAN, with the search for lower states, in our DFT code, 8 runs (112 to 113 atoms): 150 to 1,445 s each on 8 vCPUs (AMD EPYC 9755, Intel Xeon 6975P-C).", "single points in r²SCAN, then r²SCAN+rVV10, then PBEsol, with the search for lower states, in our DFT code, 6 runs (113 atoms): 347 to 649 s each on 8 vCPUs (AMD EPYC 9755).", "single points in HSE06, then DD-PBE0, with the search for lower states, in our DFT code, 6 runs (113 atoms): 33 to 48 s each on one H100.", "relaxations of the film with the guest taken out, in r²SCAN at the searches' cutoff, in our DFT code, 2 runs (112 atoms): 230 to 280 s each on 4 vCPUs (AMD EPYC 9755).", "a stretch of the search for hops, in r²SCAN, in our DFT code, with no result as it stopped with an error: 987 s on one H100.", "a stretch of the search for hops, in r²SCAN at the searches' cutoff, in our DFT code (113 atoms): 8,205 s on 16 vCPUs (AMD EPYC 9755)."]}